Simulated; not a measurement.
{"formula": "TmCo2Si2", "space_group": "I4/mmm", "property": "relaxed structure and formation energy", "method": {"name": "r²SCAN", "program": "our DFT code", "known_error": "On compounds of trivalent lanthanides with 4f in the core in our tests, it missed measured volumes by 1.5% and five formation enthalpies by 0.1 eV per atom on average. Its competing phases and elements may have used one too. Put on one zero, their energies agreed within 0.13 meV per atom in nine of ten, but about one magnetic run in fifty ended in another state."}, "notes": ["A learned potential took the relaxation's first steps, and DFT finished it. No distortion of lower symmetry was looked for, except any that an order of spins or orbitals brings, so the crystal may be unstable against one.", "The hull is built from a list of measured and predicted phases of these elements, in the same method. Most of those were relaxed by a learned potential and then loosely by DFT, which in a few left the potential's cell as it was.", "The states at the Fermi level are averaged over about 0.1 eV.", "Our list of phases has no other structure of this formula, so none was compared.", "Tm is calculated as trivalent, with its 4f electrons held in the core, so their moment and levels are left out. Its PAW file is pslibrary's, regenerated with an added f projector that was set by agreement with VASP."], "values": {"formation_energy_eV_per_atom": -0.775, "energy_above_hull_meV_per_atom": 0, "band_gap_eV": 0.0, "states_at_fermi_level_per_eV_per_atom": 0.4, "unenhanced_sommerfeld_coefficient_mJ_per_K2_per_mol_of_atoms": 0.94, "density_g_per_cm3": 8.11, "volume_Å3_per_atom": 14.05, "magnetic_order_without_4f_moments": "none", "dimensions_of_bonding": 3, "is_polar": false, "nearest_neighbours_Å": {"Co–Si": 2.24, "Tm–Si": 2.97}, "neighbours": {"Tm": "8 Si at 2.97 Å and 8 Co at 3.07 Å", "Co": "4 Si at 2.24 Å, 4 Co at 2.70 Å and 4 Tm at 3.07 Å", "Si": "4 Co at 2.24 Å, 1 Si at 2.46 Å and 4 Tm at 2.97 Å"}, "shortest_distances_of_other_pairs_Å": {"Tm–Tm": 3.82}, "lowest_mixture_of_other_formulas": [{"formula": "TmCo3Si2", "space_group": "Imma", "share_of_atoms": 0.48, "formation_energy_eV_per_atom": -0.634, "structure_is_by_analogy": true}, {"formula": "Tm2Co3Si5", "space_group": "C2/c", "share_of_atoms": 0.4, "formation_energy_eV_per_atom": -0.723, "structure_is_by_analogy": true}, {"formula": "TmCoSi", "space_group": "P4/nmm", "share_of_atoms": 0.12, "formation_energy_eV_per_atom": -0.732, "structure_is_by_analogy": true}], "energy_above_that_mixture_meV_per_atom": -93}, "structure": {"cell": {"a": 3.82, "c": 9.63}, "sites": [["Tm", "2a", 0, 0, 0], ["Co", "4d", 0, 0.5, 0.25], ["Si", "4e", 0, 0, 0.3723]], "relaxed_in": "r²SCAN", "before_relaxation": {"source": "a calculated one from the Materials Project", "space_group": "I4/mmm", "cell": {"a": 3.823, "c": 9.619}, "sites": [["Tm", "2a", 0, 0, 0], ["Co", "4d", 0, 0.5, 0.25], ["Si", "4e", 0, 0, 0.3724]]}}, "notes_on_the_results": {"notes": ["The formation energy is relative to hcp Tm (with weak ferromagnetic 5d moments in r²SCAN; another order or stacking of that metal may lie slightly lower), ferromagnetic fcc Co (lower in r²SCAN than its usual form) and diamond Si.", "The relaxed crystal is itself among the listed phases, one from the Materials Project, and the Materials Project or the COD lists a sample in its space group.", "Formation energies here have false steps from one lanthanide to the next. The energy above the hull mostly cancels these steps. r²SCAN puts the magnetic metals Cr, Fe and Co too low in energy beside many of their compounds, so one that has been made can seem unstable, most of all where that element is among its competing phases. In our tests, the formation energies of CoSb, Co₂P, Zr₂Co, HfCo₂, FeGe, FeSi and Cr₃Si lay about 0.1 to 0.2 eV per atom above measured ones, but those of Pt's alloys with Cr or Fe (CrPt₃, FePt, FePt₃ and Fe₃Pt) lay about as far below. These calculations overstate the lanthanides' contraction. In our r²SCAN tests against measured cells, insulators' volumes were typically 2% too large with Pr or Nd and 1 to 2% too small with Dy to Tm, against 0.5% too large with Y, La or Lu.", "No lower state came from starting with parallel or opposed spins."]}, "run_times": {"relaxation_and_ground_state": ["The learned potential PET-OMat, first guess at the structure, which DFT may not use (5 atoms): 8 s on 4 vCPUs (AMD EPYC).", "Our DFT code, r²SCAN single point, 11 runs: from 5 s (5 atoms, 512 k-points, light settings) to 18 s (10 atoms, 256 k-points, spin-polarised, light settings) on 4 vCPUs (AMD EPYC), summing to 1.9 min.", "Our DFT code, r²SCAN relaxation (5 atoms, 512 k-points, 5 steps): 8 s on 4 vCPUs (AMD EPYC).", "Our DFT code, r²SCAN single point with band energies (5 atoms, 600 k-points, bands at 284 k-points): 9 s on 4 vCPUs (AMD EPYC).", "Together these used 9.3 vCPU-minutes."]}}